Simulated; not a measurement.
{"formula": "C22H28I4N4O2PtS2", "space_group": "P-1", "property": "refractive index and optical absorption", "method": {"name": "r²SCAN+rVV10 by independent particles, moved to HSE06's gap, without excitons, local fields, phonons or spin–orbit coupling", "program": "dft", "known_error": "In our tests on three crystals of molecules or rare-gas atoms the refractive index was 6 to 9% too high, partly because their relaxed cells are denser than the measured ones."}, "notes": ["If p, d or f levels of Pt and I form a band edge, spin–orbit coupling mixes them, which can shrink the spread between polarisations.", "The onsets rest on HSE06's gap, which is too narrow in such crystals, and leave out excitons, which lower a real edge and so take back much of that error, or reverse it. In our two tests, that gap lay 0.3 and 0.4 eV above the measured edge of absorption.", "Coordinates of k are in the reciprocal axes of the conventional cell.", "The remaining notes are on the crystal's structure and ground state.", "With spin–orbit coupling a gap in r²SCAN+rVV10 is usually too narrow, so it needn't be nearer the real one than the gap without."], "caution": "Some of these results are doubtful; see the notes after them.", "values": {"refractive_index_at_long_wavelengths": 2.07, "electronic_permittivity": 4.3, "refractive_index_at_589_nm": 2.35, "refractive_index_at_589_nm_by_polarisation": {"at 29° from c": 1.91, "at 34° from a": 2.1, "at 30° from b": 2.92}, "birefringence_at_long_wavelengths": 0.547, "birefringence_at_589_nm": 1.001, "abbe_number": null, "onset_of_direct_absorption_at_1_per_μm_eV": 2.55, "onset_above_band_gap_eV": 0.2, "onset_of_direct_absorption_at_10_per_μm_eV": 2.61, "direct_absorption_at_589_nm_per_μm": 0, "efficiency_of_an_ideal_solar_cell_0.5_μm_thick_by_direct_absorption_percent": 10.5}, "structure": {"cell": {"a": 8.438, "b": 9.267, "c": 9.941, "alpha": 76.25, "beta": 78.73, "gamma": 85.98}, "sites": [["N", "2i", 0.0126, 0.6704, 0.7187], ["N", "2i", 0.1026, 0.0944, 0.2844], ["H", "2i", 0.0333, 0.3186, 0.3711], ["H", "2i", 0.0448, 0.4924, 0.8848], ["H", "2i", 0.0577, 0.7122, 0.371], ["H", "2i", 0.1235, 0.6793, 0.2005], ["H", "2i", 0.1204, 0.0107, 0.2329], ["H", "2i", 0.1443, 0.5386, 0.3497], ["H", "2i", 0.1636, 0.468, 0.5801], ["H", "2i", 0.1782, 0.3278, 0.7308], ["H", "2i", 0.2245, 0.5674, 0.7763], ["H", "2i", 0.2687, 1.0031, 0.6431], ["H", "2i", 0.3124, 0.8726, 0.2495], ["H", "2i", 0.4431, 0.7884, 0.7277], ["H", "2i", 0.446, 0.382, 0.4285], ["H", "2i", 0.486, 0.6623, 0.3326], ["Pt", "1a", 0, 0, 0], ["C", "2i", 0.0145, 0.2142, 0.2233], ["C", "2i", 0.0647, 0.6296, 0.3082], ["C", "2i", 0.1019, 0.5371, 0.7752], ["C", "2i", 0.1035, 0.4225, 0.6886], ["C", "2i", 0.1724, 0.0839, 0.4019], ["C", "2i", 0.2742, 0.9504, 0.4433], ["C", "2i", 0.3145, 0.926, 0.5772], ["C", "2i", 0.3362, 0.8541, 0.3558], ["C", "2i", 0.4132, 0.8064, 0.6236], ["C", "2i", 0.436, 0.7346, 0.4025], ["C", "2i", 0.4744, 0.7104, 0.536], ["O", "2i", 0.1492, 0.1812, 0.4692], ["S", "2i", 0.0636, 0.7835, 0.9229], ["I", "2i", 0.3079, 0.0539, 0.9368], ["I", "2i", 0.4318, 0.3696, 0.9885]], "relaxed_in": "r²SCAN+rVV10", "starting_structure": "a measured one from the Crystallography Open Database"}, "ground_state": {"method": "r²SCAN+rVV10", "program": "dft", "energy_above_hull_meV_per_atom": 187, "magnetic_order": "none"}, "notes_on_the_results": {"notes": ["Every transition is moved up by 0.61 eV, which makes the least direct gap 2.55 eV, as in HSE06. The band gap in HSE06 is 2.35 eV, and without phonons nothing is absorbed between the two.", "The transition across r²SCAN+rVV10's least direct gap, at the zone-boundary point k = (0.5, 0.5, 0.5), is allowed: its Kane energy 2|p|²/m is 1.10 eV, as a mean over polarisations.", "Some polarisation reaches 1 per μm at 2.55 eV, and at 2.99 eV all of them do, a spread of 0.44 eV. The first polarisation lies at 25° from b and the last at 26° from c, 88° apart.", "Up to 10 eV, the mean ε₂, smoothed by 0.1 eV, has peaks of 7.0 at 2.8 eV, 4.4 at 4.6 eV, 3.0 at 6.0 eV and 3.0 at 8.2 eV.", "The mean index rises by 0.7771 from 656 to 486 nm, for an Abbe number of 1.7, which doesn't count, since the crystal absorbs at or near those wavelengths.", "Sunlight (AM1.5G) offers 8.2 mA/cm² above the band gap of 2.35 eV, of which a film 500 nm thick on a mirror, with no reflection at its front, absorbs 5.6 by direct transitions. With only the radiative loss of a perfect absorber with that gap, a film's efficiency would be 10.5%.", "Spin–orbit coupling, which is left out, narrows the least direct gap by 0.18 eV, and may move the onsets by as much.", "The remaining notes are on the crystal's structure and ground state.", "In our tests on crystals of molecules, so narrow a gap in r²SCAN+rVV10 was typically 25 to 40% narrower than HSE06's."]}, "run_times": {"this_property": ["HSE06 single point with band energies (63 atoms, 12 k-points, bands at 7 k-points): 48 s on 32 vCPUs (Intel Xeon).", "r²SCAN+rVV10 single point with independent-particle optics (63 atoms, 32 k-points, 296 bands, k·p interpolation between the k-points): 79 s on 16 vCPUs (Intel Xeon).", "r²SCAN+rVV10 single point with independent-particle optics (63 atoms, 32 k-points, 1 k-point for the optics, 90 empty bands): 1.8 min on 16 vCPUs (Intel Xeon).", "Together these used 75 vCPU-minutes."]}}